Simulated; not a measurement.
{"formula": "K2Ti2O5", "space_group": "C2/m", "property": "band gap", "method": {"name": "HSE06, without phonons or spin–orbit coupling, but for the values that name the coupling", "program": "dft"}, "notes": ["Coordinates of k are in the reciprocal axes of the conventional cell."], "structure": {"cell": {"a": 11.369, "b": 3.782, "c": 6.619, "beta": 99.8}, "sites": [["K", "4i", 0.4042, 0, 0.6511], ["Ti", "4i", 0.1476, 0, 0.9066], ["O", "2a", 0, 0, 0], ["O", "4i", 0.1255, 0, 0.6443], ["O", "4i", 0.3226, 0, 0.014]], "relaxed_in": "r²SCAN", "starting_structure": "a calculated one from the Materials Project"}, "values": {"band_gap_eV": 5.05, "gap_type": "indirect, but nearly direct", "valence_top_at": "Γ", "conduction_bottom_at": "zone-boundary point k = (0, 0, 0.5)", "least_direct_gap_eV": 5.06, "least_direct_gap_at": "Γ", "band_gap_with_spin_orbit_eV": 5.05}, "ground_state": {"method": "r²SCAN", "program": "dft", "energy_above_hull_meV_per_atom": 0, "band_gap_eV": 3.8, "magnetic_order": "none"}, "notes_on_the_results": {"notes": ["Spin–orbit coupling doesn't change the gap in r²SCAN on this structure, and so is taken not to change HSE06's."], "on_the_method": {"known_error": "In our tests on 35 oxides of early transition metals to which it gave over 4 eV, HSE06's gap was always wider than the measured one, mostly an edge of absorption, by 1.0 eV on average."}}, "run_times": {"this_property": ["HSE06 single point with band energies (9 atoms, 36 k-points, bands at 4 k-points): 10 s on 16 vCPUs (AMD EPYC).", "r²SCAN+SOC single point with band energies (9 atoms, 72 k-points, with a search for the band edges over many further k-points): 9 s on 16 vCPUs (AMD EPYC).", "Together these used 5.1 vCPU-minutes.", "Of these, the runs added for a study of the band edges with spin–orbit coupling (methods run: r²SCAN+SOC) used 2.4 vCPU-minutes.", "A calculation may also rest on runs that weren't added for it."]}}